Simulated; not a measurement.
{"formula": "Rb2TeO3", "space_group": "C2/m", "property": "lattice thermal conductivity", "of": {"temperature_K": 300}, "method": {"name": "harmonic phonons by finite displacements in r²SCAN", "program": "Our DFT code for the forces and phonopy 4.13 for the interpolation, with our own scripts for the force constants and sums", "known_error": "In our tests of r²SCAN, 11 of 136 crystals with a measured structure had an imaginary mode, and in 7 crystals whose lowest mode was at 20i to 73i cm⁻¹, VASP's lay within 9 cm⁻¹ of it."}, "notes": ["The values leave out spin–orbit coupling.", "The remaining notes are on the crystal's structure and ground state.", "A real form can lie above another if it is made at high pressure or temperature. DFT can also misrank two forms, as r²SCAN puts rutile above anatase, and hcp Co above bcc.", "The gap in r²SCAN is typically 20 to 30% too narrow, by our tests."], "caution": "Some of these results are doubtful; see the notes after them.", "structure": {"cell": {"a": 11.636, "b": 6.448, "c": 7.506, "beta": 93.78}, "sites": [["Rb", "2a", 0, 0, 0], ["Rb", "2c", 0, 0, 0.5], ["Rb", "4i", 0.3187, 0, 0.3663], ["Te", "4i", 0.3353, 0, 0.8452], ["O", "4i", 0.1822, 0, 0.7594], ["O", "8j", 0.1095, 0.2775, 0.2812]], "relaxed_in": "r²SCAN", "starting_structure": "a calculated one from the Materials Project"}, "values": {"conductivity_W_per_m_K": null}, "ground_state": {"method": "r²SCAN", "program": "our DFT code", "energy_above_hull_meV_per_atom": 11, "magnetic_order": "none"}, "notes_on_the_results": {"notes": ["No conductivity was calculated, since the Boltzmann equation needs every phonon to be real.", "There are imaginary modes at 6 of the 6 wavevectors that were calculated. The lowest calculated mode is 57i cm⁻¹ at Γ. It has 95% of its kinetic energy on O. O moves furthest. So the crystal would distort at 0 K, unless zero-point motion prevents it. Heat can make such a structure stable, which harmonic phonons can't show.", "The remaining notes are on the crystal's structure and ground state.", "The crystal lies 11 meV per atom above another structure of this formula, one built by analogy with a form of K₂TeO₃, in space group P-3."]}, "run_times": {"this_property": ["Our DFT code, r²SCAN single point, 27 runs (12 atoms, 48 k-points): 9 to 23 s each on 4 vCPUs (AMD EPYC), summing to 8.0 min.", "Our DFT code, r²SCAN single point, 74 runs (24 atoms, 24 k-points): 10 to 15 s each on 16 vCPUs (AMD EPYC), summing to 15 min.", "Our DFT code, r²SCAN DFPT permittivity and Born charges with their ground state (12 atoms, 36 k-points, further k-points of its own for the field's response): 10 s on 16 vCPUs (AMD EPYC).", "phonopy, phonon spectrum and thermal properties from given force constants (12 atoms): 4 s on 4 vCPUs (AMD EPYC).", "phonopy, phonon density of states from given force constants (12 atoms): 2 s on 4 vCPUs (AMD EPYC).", "Together these used 4.6 vCPU-hours."]}}